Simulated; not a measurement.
{"formula": "RbK2AcCl6", "space_group": "P2_1/c", "property": "orbital make-up of the electronic states", "method": {"name": "r²SCAN+rVV10, with Löwdin's projections of the states", "program": "our DFT code", "known_error": "In our tests on 61 crystals, our DFT code and VASP agreed within 0.05 eV on a centre and 1 point on a share nine times in ten, but another choice of orbitals often changes a share by 10 to 60% of itself, and typically moves a centre by 0.1 eV, or by 0.3 for an early metal's d and 0.7 for a metal's p."}, "notes": ["Our DFT code projects the states on free atoms' orbitals, made orthogonal by Löwdin's method, and our own script averages over energy, so counts and shares are approximate.", "A shell's centre is the mean energy of the middle 80% of its filled states, over all its element's atoms, and its marks are the means around their 10% and 90% points. Its count includes its share of the bonds, so a formally empty shell has one too.", "Energies are from the valence-band top, and states are counted down to −12 eV, or −17 for Rb 4p, K 3p, Ac 6d and Cl 3p. A shell may have gaps between its marks, so its centre is a mean and needn't be a level. Weight in a distant band can pull a mark far out, and the centre too.", "The shares of the highest filled and the lowest empty state are means over any states that are degenerate with them. Those within 0.3 eV can differ, since a flatter band nearby can outweigh that state.", "The d shell of Ac is wide enough to take in part of the neighbours' states, so its weight in the filled states can be too high.", "The f shell of Ac is empty in the free atom, so its count is mixed in from other states, and its weight in the filled states depends much on the projection.", "These states are calculated without spin–orbit coupling, which would split Rb 4p.", "The remaining notes are on the crystal's structure and ground state.", "The gap of a halide in r²SCAN+rVV10 is typically 25 to 35% too narrow, by our tests."], "caution": "Some of these results are doubtful; see the notes after them.", "values": {"filled_shells": {"Rb 4p": {"electrons_per_atom": 6.0, "centre_eV": -8.02, "lower_mark_eV": -8.1, "upper_mark_eV": -8.0}, "K 3p": {"electrons_per_atom": 6.0, "centre_eV": -11.0, "lower_mark_eV": -11.2, "upper_mark_eV": -10.9}, "Ac 6d": {"electrons_per_atom": 1.6, "centre_eV": null, "lower_mark_eV": null, "upper_mark_eV": -0.7}, "Ac 5f": {"electrons_per_atom": 0.5, "centre_eV": -0.56, "lower_mark_eV": -6.3, "upper_mark_eV": -0.2}, "Cl 3p": {"electrons_per_atom": 5.6, "centre_eV": -0.64, "lower_mark_eV": -1.4, "upper_mark_eV": -0.1}}, "shares_within_0.3_eV_of_the_valence_band_top_percent": {"Cl 3p": 97, "Ac 5f": 1, "the rest": 2}, "shares_within_0.3_eV_of_the_conduction_band_bottom_percent": {"Ac 6d": 3, "Cl 3p": 2, "the rest": 95}, "shares_of_the_highest_filled_state_percent": {"Cl 3p": 98, "the rest": 1}, "shares_of_the_lowest_empty_state_percent": {"Ac 6d": 2, "the rest": 98}}, "structure": {"cell": {"a": 7.628, "b": 8.255, "c": 12.7, "beta": 121.85}, "sites": [["Rb", "2a", 0, 0, 0], ["K", "4e", 0.2007, 0.0767, 0.7303], ["Ac", "2d", 0.5, 0, 0.5], ["Cl", "4e", 0.135, 0.1689, 0.446], ["Cl", "4e", 0.2342, 0.7191, 0.3992], ["Cl", "4e", 0.4232, 0.0929, 0.2606]], "relaxed_in": "r²SCAN+rVV10", "starting_structure": "a calculated one from the Alexandria database"}, "ground_state": {"method": "r²SCAN+rVV10", "program": "our DFT code", "energy_above_hull_meV_per_atom": 77, "magnetic_order": "none"}, "notes_on_the_results": {"notes": ["Part of Ac 6d lies far down, among the s bands, which pull its lower mark down to −12.9 eV, and can pull its centre too, which comes out at −3.38 eV, so neither is given as a value.", "The highest energy at which Rb 4p holds most of the states is −7.98 eV, and the next band begins 6.40 eV above that. The highest energy at which K 3p holds most of the states is −10.83 eV, and the next band begins 2.75 eV above that.", "The rest of the states lies in shells that aren't named, such as most elements' outer s, or in no orbital, as between the atoms. At the conduction-band bottom it is so large that the named shells are a poor description. Most metals' empty p shells aren't projected on, so their neighbours' counts and shares take in part of that weight."]}, "run_times": {"this_property": ["Our DFT code, r²SCAN+rVV10 single point with density of states (20 atoms, 36 k-points, 336-point k-mesh for the density of states): 2.4 min on 16 vCPUs (Intel Xeon)."]}}